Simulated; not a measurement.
{"formula": "Ta4N5", "space_group": "I4/m", "property": "surface energy and work function", "of": {"face": "(1 1 0)", "terminations": ["N, with Ta at 0.19 Å beneath it as cut", "TaN, with TaN at 1.03 Å beneath it as cut"]}, "method": {"name": "r²SCAN on a slab", "program": "dft", "known_error": "In our r²SCAN tests, work functions were 0.2 eV too low on average and up to 0.7 (37 faces of 16 crystals), and five elements' mean surface energies within 21% of measurement; compounds' are untested."}, "notes": ["The surface stress is rough: in our test on one face of a metal, it went from 0.8 to 1.9 N/m with the mesh and the thickness.", "The cut breaks 33.8 Ta–Ta (2.93 to 3.31 Å) and 24.2 Ta–N (2.07 to 2.21 Å) bonds per nm², for the two new faces together.", "The slab's two sides differ, so its energy and stress are their means, and any pair of numbers is in the order of the terminations.", "The slab is bare and stoichiometric. A learned potential (PET-OMat) chose its cut and starting positions, from which r²SCAN relaxed it, with its middle held. A reconstruction may have been missed, and no other thickness was tried.", "The values leave out spin–orbit coupling."], "caution": "Some of these results are doubtful; see the notes after them.", "values": {"mean_surface_energy_J_per_m2": 2.32, "work_function_eV": [3.6, 3.25], "mean_tensile_surface_stress_averaged_over_directions_N_per_m": 3.0, "outer_atoms_move_out_from_slab_middle_A": [{"N": -0.04}, {"N": 0.03, "Ta": -0.31}]}, "structure": {"cell": {"a": 6.866, "c": 4.264}, "sites": [["Ta", "8h", 0.1055, 0.2829, 0], ["N", "2a", 0, 0, 0], ["N", "8h", 0.1915, 0.5918, 0]], "relaxed_in": "r²SCAN", "starting_structure": "a calculated one from the Materials Project", "slab": {"atoms": 27, "thickness_A": 14.6, "surface_cell": {"a": 4.26, "b": 5.3, "gamma": 66.3}}}, "ground_state": {"method": "r²SCAN", "program": "dft", "energy_above_hull_meV_per_atom": 52, "magnetic_order": "none"}, "notes_on_the_results": {"notes": ["The final run, on a finer mesh than the relaxation's, leaves forces of up to 0.14 eV/Å, so the moves are rough."]}, "run_times": {"this_property": ["The learned potential PET-OMat, first guess at the structure, which DFT may not use (9 atoms): 9 s on 4 vCPUs (Intel Xeon).", "The learned potential PET-OMat, screening and relaxations of candidate slabs, 3 runs (at most 112 atoms): from 47 s (1 face) to 3.4 min (14 faces) on 16 vCPUs (AMD EPYC), summing to 5.0 min.", "r²SCAN relaxation in a fixed cell, 3 runs (cell with vacuum): from 89 s (27 atoms, 81 k-points, 7 steps) to 2.3 min (45 atoms, 36 k-points, 6 steps) on 16 vCPUs (AMD EPYC), summing to 5.6 min.", "r²SCAN single point, 6 runs: from 19 s (9 atoms, 2,178 k-points) to 97 s (27 atoms, 169 k-points, cell with vacuum) on 16 vCPUs, summing to 4.9 min.", "Together these used 4.2 vCPU-hours.", "These runs were for 3 cuts of its faces together."]}}